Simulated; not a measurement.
{"formula": "La2Cu4GaAl", "space_group": "P-3m1", "property": "relaxed structure and formation energy", "method": {"name": "r²SCAN", "program": "dft", "known_error": "On alloys and other crystals with few anions or none in our tests, it missed measured formation enthalpies by 0.05 eV per atom and volumes by 1.5% on average. Its competing phases and elements may have used any of our builds. Put on one zero, their energies agreed within 0.13 meV per atom in nine of ten, but about one magnetic run in fifty ended in another state."}, "notes": ["A learned potential took the relaxation's first steps, and DFT finished it. No distortion of lower symmetry was looked for, except any that an order of spins or orbitals brings, so the crystal may be unstable against one.", "The hull is built from a list of measured and predicted phases of these elements, in the same method. Most of those were relaxed by a learned potential and then loosely by DFT, which in a few left the potential's cell as it was.", "In our tests the cohesive energies of 22 transition metals missed by 0.4 eV per atom on average, and a compound carries its elements' errors in proportion.", "The states at the Fermi level are averaged over about 0.1 eV.", "A label such as Cu1 counts that element's sites, in the structure's order.", "The formation energy is relative to double hcp La, fcc Cu, α-Ga and fcc Al.", "Our list of phases has no other structure of this formula, so none was compared."], "values": {"formation_energy_eV_per_atom": -0.345, "energy_above_hull_meV_per_atom": 38, "cohesive_energy_eV_per_atom": 4.08, "band_gap_eV": 0.0, "states_at_fermi_level_per_eV_per_atom": 0.69, "unenhanced_sommerfeld_coefficient_mJ_per_K2_per_mol_of_atoms": 1.63, "density_g_per_cm3": 6.63, "volume_Å3_per_atom": 19.68, "magnetic_order": "none", "dimensions_of_bonding": 3, "is_polar": false, "nearest_neighbours_Å": {"Cu–Al": 2.49, "Cu–Ga": 2.49, "La–Cu": 2.98}, "neighbours": {"La": "8 Cu at 2.98 to 3.21 Å, 3 Ga at 3.51 Å and 3 Al at 3.52 Å", "Cu1": "3 Al at 2.49 Å, 3 Cu at 2.61 Å and 4 La (1 at 2.98 and 3 at 3.21 Å)", "Cu2": "3 Ga at 2.49 Å, 3 Cu at 2.62 Å and 4 La (1 at 2.99 and 3 at 3.20 Å)", "Ga": "6 Cu at 2.49 Å and 6 La at 3.51 Å [icosahedron]", "Al": "6 Cu at 2.49 Å and 6 La at 3.52 Å [icosahedron]"}, "lowest_mixture_of_other_formulas": [{"formula": "La2Cu7Al3", "space_group": "P2/m", "share_of_atoms": 0.5, "formation_energy_eV_per_atom": -0.338, "structure_is_from": "the Materials Project"}, {"formula": "LaCu2", "space_group": "P6/mmm", "share_of_atoms": 0.312, "formation_energy_eV_per_atom": -0.195, "structure_is_from": "the Materials Project"}, {"formula": "LaGa2", "space_group": "P6/mmm", "share_of_atoms": 0.188, "formation_energy_eV_per_atom": -0.819, "structure_is_from": "the Materials Project"}], "energy_above_that_mixture_meV_per_atom": 38}, "structure": {"cell": {"a": 4.241, "c": 10.108}, "sites": [["La", "2d", "1/3", "2/3", 0.2495], ["Cu", "2d", "1/3", "2/3", 0.5444], ["Cu", "2d", "1/3", "2/3", 0.9541], ["Ga", "1a", 0, 0, 0], ["Al", "1b", 0, 0, 0.5]], "relaxed_in": "r²SCAN", "before_relaxation": {"source": "a calculated one from the Open Quantum Materials Database", "space_group": "P-3m1", "cell": {"a": 4.286, "c": 9.911}, "sites": [["La", "2d", "1/3", "2/3", 0.2495], ["Cu", "2d", "1/3", "2/3", 0.5503], ["Cu", "2d", "1/3", "2/3", 0.9482], ["Ga", "1a", 0, 0, 0], ["Al", "1b", 0, 0, 0.5]]}}, "notes_on_the_results": {"notes": ["No lower state came from starting with parallel or opposed spins."]}, "run_times": {"relaxation_and_ground_state": ["The learned potential PET-MAD, first guess at the structure, which DFT may not use (8 atoms): 11 s on 4 vCPUs (AMD EPYC).", "r²SCAN single point, 8 runs (8 atoms): from 8 s (243 k-points, light settings) to 26 s (81 k-points, spin-polarised) on 4 vCPUs (AMD EPYC), summing to 2.4 min.", "r²SCAN single point, 4 runs (16 atoms, 144 k-points, spin-polarised, light settings): 13 to 22 s each on 16 vCPUs (AMD EPYC), summing to 72 s.", "r²SCAN relaxation (8 atoms, 243 k-points, 6 steps): 24 s on 4 vCPUs (AMD EPYC).", "r²SCAN single point with band energies (8 atoms, 324 k-points, bands at 192 k-points): 5 s on 16 vCPUs (AMD EPYC).", "Together these used 32 vCPU-minutes."]}}